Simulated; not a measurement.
{"material": "amorphous SiO₂/largely crystalline HfO₂ with an oxide layer of 50% La and 50% Sm", "family": "dipole layers between amorphous silica and largely crystalline hafnia", "design": {"dopant": "La", "codopant": "Sm", "share": 50}, "added_cations_1e14_per_cm2": {"La": 3.63, "Sm": 3.63}, "method": "Learned potentials made this structure. NEP89 quenched the two films, and PET-MAD relaxed them, and then, with every mass set to 25 u, melted the middle of the stack at 5000 K, held it at 3200 K for 4.5 ps, cooled it to 1400 K in 9 ps and then to 100 K, and relaxed it. r²SCAN in our DFT code at 500 eV (PAW, Γ point, dipole correction) then relaxed it for up to 12 steps, towards 0.12 eV/Å. Atoms tagged 0 stayed where the potentials put them, and those tagged 2 moved as one body. The undoped stacks' and crystalline oxides' values were calculated beforehand in our DFT code, with the same PAW files. A threshold shift is the vacuum step of a blank, which is the same stack with a layer of HfO₂, less this stack's. The learned potential is poor for open 4f shells, so it melted Y in place of Sm, and only the DFT relaxation tells the two apart. There Sm is trivalent, with its 4f electrons held in the core, so their levels are left out of the gap.", "check_against_measurements": "This method missed its check: for six elements, differences between mean shifts were 0.32 V off, where 0.25 was allowed and predicting no change gives 0.44. That supports a large change's direction, and not its size. The other quantities are unchecked. No measured shift was compared for Sm.", "limits": "There is no silicon channel, gate metal or fixed charge, and the layer was put at the interface by hand. The potentials have no explicit long-range electrostatics. PET-MAD's energies favour large dipoles more than r²SCAN's do, so it probably exaggerates differences between layers. The slab's free faces can set its gap. The melt's height is fixed by an assumed volume for each oxide, which the added thickness mostly repeats.", "note": "This is one small glass. Its step scatters from glass to glass by 0.6 to 1.2 V, depending on the layer, so only the mean of many is a prediction. A state's shares are as our DFT code divides it among the atoms, and another division would give other shares.", "caution": "Some of these results are doubtful; see the notes after them.", "zero_of_the_shifts": "The blank only adds HfO₂ to HfO₂, which should shift nothing, yet its vacuum step lies 0.26 ± 0.05 V from that of the stack with no layer, for an unknown cause. So the zero of these shifts is unsure by about that much, and those from the blank were mostly more negative than the measured ones.", "threshold_shift_of_all_cells_V": {"mean": -0.546, "standard_error": 0.072, "cells": 128, "mean_from_the_stack_with_no_layer": -0.282}, "r2SCAN": {"vacuum_step_hafnia_less_silica_eV": -1.546, "slab_gap_eV": 3.989, "highest_filled_state_shares": {"Si": 0.02, "O": 0.93, "Hf": 0.03, "Sm": 0.01, "La": 0.01}, "lowest_empty_state_shares": {"Si": 0.0, "O": 0.41, "Hf": 0.58, "Sm": 0.0, "La": 0.01}, "threshold_shift_V": 0.066, "largest_force_left_eV_per_angstrom": 0.08, "dopants": {"La": {"effective_coordination_number": 5.83, "oxygen_bond_angstrom": 2.472, "share_of_its_oxygens_on_Si": 0.5, "share_of_its_oxygens_on_Hf": 0.5}, "Sm": {"effective_coordination_number": 4.88, "oxygen_bond_angstrom": 2.293, "share_of_its_oxygens_on_Si": 0.4, "share_of_its_oxygens_on_Hf": 0.55}}, "Si_O_Si_bridges": 42, "oxygens_on_one_Si": 12, "O_O_bonds": 0}, "structure_from_the_learned_potentials": {"cell_angstrom": [10.5, 10.5, 30.0], "elements": "Si O Si O O O O O O Si O O Si O O O Si O O O Si O O O Si O O O O O Si O Si Si Si Si Si Si O O O O O Si Si O O O Si O O Si O Si Si O O Si O Si O O O O Si O O O O O Si O O Hf O O O O O O O O Hf Hf O Hf O O Hf O O O O O O O O O Hf Hf Hf Hf Hf Hf Hf O Hf O O O O O Hf Hf Hf Hf O O O Hf O O O Hf O O O Hf O O O O O Hf Hf O O O O Hf O Hf O O O Sm Sm O La Sm O O O O O La O La O Sm O La O O", "tags": "00101001100001000111111100000101000011100011011011010110011001000110111021122122111211212121211222121211122111121121221122221122221212211212122111111111111111111111", "positions_angstrom": [[4.132, 8.754, 6.174], [2.688, 8.373, 5.472], [0.263, 10.462, 13.661], [7.721, 10.191, 6.535], [8.434, 7.387, 12.89], [3.812, 10.216, 6.782], [1.936, 1.716, 6.292], [4.994, 1.408, 10.061], [5.712, 8.866, 11.563], [5.612, 3.394, 6.886], [0.353, 2.418, 8.382], [10.269, 0.332, 6.888], [8.254, 7.881, 8.709], [9.468, 2.662, 10.569], [8.756, 3.938, 8.144], [3.432, 5.638, 8.592], [9.342, 2.672, 8.976], [3.421, 8.078, 12.54], [1.208, 6.033, 12.968], [6.601, 3.011, 11.064], [4.188, 8.654, 11.161], [4.114, 3.812, 10.723], [8.116, 1.338, 12.378], [1.374, 6.632, 10.293], [0.407, 1.832, 6.844], [3.043, 1.366, 8.562], [9.001, 9.326, 8.692], [4.945, 4.82, 6.462], [0.233, 7.231, 5.793], [9.665, 5.668, 11.268], [9.237, 6.753, 6.232], [3.774, 7.573, 10.037], [8.638, 3.799, 6.517], [2.546, 6.866, 9.217], [3.883, 5.871, 7.037], [1.753, 7.31, 6.319], [0.773, 5.633, 11.447], [6.727, 2.274, 12.511], [3.369, 9.948, 10.611], [9.83, 2.774, 6.017], [2.514, 5.866, 6.142], [5.71, 3.415, 8.49], [10.018, 3.147, 13.129], [3.013, 8.801, 13.969], [7.04, 8.724, 6.316], [6.825, 3.26, 13.747], [1.456, 9.309, 13.776], [8.46, 1.379, 8.498], [5.366, 2.986, 10.026], [0.069, 0.678, 12.191], [4.424, 7.41, 7.062], [8.274, 6.486, 11.501], [5.634, 8.903, 5.512], [2.707, 3.312, 11.467], [9.633, 2.044, 12.067], [9.16, 6.843, 7.855], [8.917, 5.226, 5.804], [3.452, 0.938, 10.062], [8.05, 7.492, 10.24], [3.354, 1.25, 6.993], [6.888, 8.104, 7.838], [1.457, 4.222, 10.989], [7.098, 3.296, 6.22], [4.581, 2.198, 6.482], [8.854, 0.055, 7.648], [6.67, 10.239, 14.626], [5.603, 1.111, 12.785], [1.863, 7.658, 7.939], [7.02, 5.574, 11.822], [2.861, 3.514, 13.057], [5.27, 0.552, 14.329], [8.114, 7.74, 5.569], [9.12, 1.556, 24.474], [3.623, 10.361, 20.185], [5.546, 10.135, 19.473], [6.311, 1.554, 24.524], [9.121, 5.058, 24.471], [8.435, 8.397, 20.1], [1.381, 3.305, 22.712], [3.876, 8.555, 24.475], [6.916, 1.791, 17.09], [4.839, 1.719, 15.279], [1.484, 5.512, 18.678], [10.415, 10.303, 24.1], [7.789, 1.67, 20.761], [3.6, 3.368, 20.332], [3.871, 1.561, 24.47], [5.0, 4.843, 20.48], [7.748, 1.556, 23.001], [2.321, 2.257, 16.513], [3.912, 6.804, 22.515], [7.936, 10.101, 18.242], [9.127, 8.557, 24.474], [4.973, 2.405, 19.141], [7.779, 3.476, 18.876], [3.868, 5.058, 24.475], [6.31, 5.054, 24.525], [3.906, 3.312, 22.515], [6.542, 5.089, 19.239], [5.165, 6.805, 24.1], [6.649, 8.545, 18.753], [2.5, 5.056, 22.999], [9.173, 3.139, 20.411], [9.237, 6.576, 20.322], [3.915, 6.715, 20.4], [6.631, 3.306, 22.711], [10.418, 6.805, 24.096], [3.253, 6.52, 18.448], [0.339, 7.355, 19.278], [2.537, 0.279, 18.681], [5.544, 5.002, 17.488], [9.157, 3.304, 22.517], [4.486, 6.485, 16.479], [9.786, 8.981, 18.405], [7.748, 5.056, 23.0], [1.164, 1.689, 18.047], [9.16, 10.304, 22.517], [1.061, 5.056, 24.522], [0.702, 5.453, 16.916], [6.759, 1.401, 18.966], [1.061, 1.554, 24.528], [6.317, 8.557, 24.526], [6.634, 10.304, 22.708], [5.16, 3.306, 24.098], [3.443, 4.834, 15.651], [10.079, 2.712, 16.876], [6.636, 6.807, 22.714], [5.168, 10.304, 24.099], [1.384, 10.306, 22.712], [3.911, 10.302, 22.518], [5.803, 7.143, 19.928], [9.161, 6.807, 22.514], [10.192, 4.838, 19.55], [2.503, 8.556, 23.001], [2.497, 1.556, 23.001], [2.888, 1.582, 20.947], [2.504, 5.201, 20.818], [1.387, 6.807, 22.706], [0.045, 0.079, 17.623], [10.411, 3.304, 24.101], [8.027, 6.341, 18.591], [7.752, 8.556, 23.002], [1.068, 8.554, 24.524], [3.006, 8.528, 20.771], [0.11, 2.081, 19.748], [7.452, 9.51, 12.72], [9.174, 4.648, 17.246], [2.37, 3.617, 18.751], [3.68, 5.668, 13.422], [4.33, 3.029, 16.789], [9.436, 8.229, 16.709], [5.524, 6.285, 14.759], [0.368, 1.059, 14.804], [8.964, 5.472, 15.265], [4.03, 9.998, 14.2], [10.264, 7.307, 14.747], [2.485, 1.783, 11.039], [1.101, 3.326, 14.91], [9.413, 9.598, 13.992], [7.27, 5.318, 13.951], [3.058, 7.6, 15.065], [8.666, 0.718, 16.048], [7.945, 5.054, 20.928], [5.632, 7.978, 17.215]]}, "structure_after_r2SCAN": {"cell_angstrom": [10.5, 10.5, 30.0], "elements": "Si O Si O O O O O O Si O O Si O O O Si O O O Si O O O Si O O O O O Si O Si Si Si Si Si Si O O O O O Si Si O O O Si O O Si O Si Si O O Si O Si O O O O Si O O O O O Si O O Hf O O O O O O O O Hf Hf O Hf O O Hf O O O O O O O O O Hf Hf Hf Hf Hf Hf Hf O Hf O O O O O Hf Hf Hf Hf O O O Hf O O O Hf O O O Hf O O O O O Hf Hf O O O O Hf O Hf O O O Sm Sm O La Sm O O O O O La O La O Sm O La O O", "tags": "00101001100001000111111100000101000011100011011011010110011001000110111021122122111211212121211222121211122111121121221122221122221212211212122111111111111111111111", "positions_angstrom": [[4.132, 8.754, 6.174], [2.688, 8.373, 5.472], [0.244, 10.688, 13.625], [7.721, 10.191, 6.535], [8.491, 7.482, 12.844], [3.812, 10.216, 6.782], [1.936, 1.716, 6.292], [4.991, 1.453, 10.083], [5.658, 8.915, 11.515], [5.612, 3.394, 6.886], [0.353, 2.418, 8.382], [10.269, 0.332, 6.888], [8.254, 7.881, 8.709], [9.42, 2.768, 10.551], [8.756, 3.938, 8.144], [3.432, 5.638, 8.592], [9.342, 2.672, 8.976], [3.339, 8.199, 12.501], [1.164, 6.053, 12.962], [6.566, 3.127, 11.065], [4.14, 8.702, 11.117], [4.08, 3.865, 10.684], [8.082, 1.492, 12.392], [1.392, 6.641, 10.308], [0.407, 1.832, 6.844], [3.043, 1.366, 8.562], [9.001, 9.326, 8.692], [4.945, 4.82, 6.462], [0.233, 7.231, 5.793], [9.655, 5.719, 11.204], [9.237, 6.753, 6.232], [3.772, 7.569, 10.037], [8.638, 3.799, 6.517], [2.546, 6.866, 9.217], [3.883, 5.871, 7.037], [1.753, 7.31, 6.319], [0.747, 5.648, 11.434], [6.686, 2.408, 12.514], [3.327, 9.971, 10.536], [9.83, 2.774, 6.017], [2.514, 5.866, 6.142], [5.71, 3.415, 8.49], [9.876, 3.366, 13.086], [2.969, 8.981, 13.903], [7.04, 8.724, 6.316], [6.753, 3.384, 13.761], [1.469, 9.587, 13.689], [8.46, 1.379, 8.498], [5.344, 3.035, 10.021], [0.04, 0.88, 12.152], [4.424, 7.41, 7.062], [8.295, 6.556, 11.484], [5.634, 8.903, 5.512], [2.702, 3.361, 11.461], [9.573, 2.21, 12.056], [9.16, 6.843, 7.855], [8.917, 5.226, 5.804], [3.45, 0.978, 10.062], [8.033, 7.558, 10.242], [3.354, 1.25, 6.993], [6.888, 8.104, 7.838], [1.411, 4.224, 10.992], [7.098, 3.296, 6.22], [4.581, 2.198, 6.482], [8.854, 0.055, 7.648], [6.676, 10.444, 14.62], [5.573, 1.233, 12.75], [1.863, 7.658, 7.939], [7.025, 5.661, 11.792], [2.868, 3.623, 13.038], [5.249, 0.69, 14.298], [8.114, 7.74, 5.569], [9.021, 1.976, 24.347], [3.569, 10.787, 20.063], [5.477, 10.504, 19.328], [6.212, 1.974, 24.397], [9.022, 5.478, 24.345], [8.354, 8.8, 20.014], [1.282, 3.725, 22.586], [3.777, 8.974, 24.348], [6.829, 2.206, 17.004], [4.742, 1.835, 15.221], [1.41, 5.9, 18.596], [10.316, 10.723, 23.974], [7.707, 2.058, 20.664], [3.502, 3.76, 20.212], [3.772, 1.981, 24.343], [4.882, 5.259, 20.35], [7.649, 1.976, 22.874], [2.218, 2.607, 16.402], [3.813, 7.224, 22.388], [7.873, 10.478, 18.111], [9.027, 8.977, 24.348], [4.899, 2.738, 19.109], [7.667, 3.856, 18.812], [3.769, 5.478, 24.349], [6.211, 5.474, 24.399], [3.806, 3.732, 22.388], [6.447, 5.496, 19.153], [5.066, 7.225, 23.974], [6.584, 8.904, 18.613], [2.4, 5.476, 22.872], [9.077, 3.538, 20.309], [9.154, 6.986, 20.224], [3.822, 7.142, 20.273], [6.532, 3.725, 22.585], [10.318, 7.225, 23.97], [3.175, 6.91, 18.325], [0.272, 7.736, 19.202], [2.501, 0.68, 18.555], [5.521, 5.375, 17.373], [9.058, 3.724, 22.391], [4.4, 6.825, 16.378], [9.718, 9.348, 18.314], [7.648, 5.476, 22.874], [1.078, 2.044, 17.921], [9.061, 10.724, 22.39], [0.962, 5.476, 24.396], [0.673, 5.832, 16.82], [6.695, 1.752, 18.869], [0.961, 1.974, 24.401], [6.218, 8.977, 24.4], [6.535, 10.724, 22.582], [5.061, 3.726, 23.972], [3.417, 5.136, 15.54], [9.995, 3.01, 16.753], [6.537, 7.226, 22.588], [5.069, 10.724, 23.972], [1.285, 10.726, 22.586], [3.811, 10.722, 22.391], [5.705, 7.555, 19.82], [9.061, 7.227, 22.388], [10.103, 5.233, 19.455], [2.404, 8.976, 22.874], [2.398, 1.976, 22.875], [2.766, 1.99, 20.828], [2.403, 5.622, 20.697], [1.288, 7.227, 22.58], [0.001, 0.408, 17.507], [10.312, 3.724, 23.974], [7.917, 6.768, 18.515], [7.653, 8.976, 22.875], [0.968, 8.974, 24.397], [2.929, 8.96, 20.639], [-0.003, 2.491, 19.605], [7.438, 9.618, 12.654], [9.08, 4.991, 17.171], [2.292, 4.003, 18.63], [3.649, 5.822, 13.351], [4.317, 3.292, 16.708], [9.402, 8.496, 16.663], [5.436, 6.644, 14.659], [0.31, 1.314, 14.739], [9.083, 5.693, 15.102], [4.078, 10.076, 14.149], [10.365, 7.545, 14.741], [2.507, 1.819, 11.067], [0.992, 3.647, 14.791], [9.438, 9.772, 13.966], [7.226, 5.516, 13.96], [2.88, 7.812, 15.027], [8.594, 1.048, 15.927], [7.852, 5.468, 20.815], [5.567, 8.314, 17.092]]}, "notes_on_the_results": {"known_limit": "Where our DFT code holds a lanthanide's 4f shell in the core, it uses pslibrary's PAW files with an added f projector. That projector was set by agreement with VASP, so a repeat in VASP isn't wholly independent. "}, "run_times": ["melt and quench of 2 cells with the learned potential PET-MAD, 64 runs (164 atoms): 2,513 to 6,662 s each on 4 vCPUs (AMD EPYC, Intel Xeon).", "r²SCAN relaxation in our DFT code, 128 runs (164 atoms): 166 to 1,082 s each on 16 vCPUs (AMD EPYC, Intel Xeon).", "HSE06 single point in our DFT code, 4 runs (164 atoms): 564 to 1,004 s each on 16 vCPUs (AMD EPYC, Intel Xeon)."]}